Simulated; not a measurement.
{"formula": "CdAlAsSe", "space_group": "R3m", "property": "a calculation that gave no result", "of": {"calculation": "a switching path"}, "method": {"name": "a switching path, for the crystal as relaxed in r²SCAN+rVV10", "program": "The DFT code for the ground state"}, "notes": ["The remaining notes are on the crystal's structure and ground state.", "The gap in r²SCAN+rVV10 is typically 20 to 30% too narrow, by our tests."], "structure": {"cell": {"a": 4.104, "c": 20.663}, "sites": [["Cd", "3a", 0, 0, 0], ["Al", "3a", 0, 0, 0.4935], ["As", "3a", 0, 0, 0.1254], ["Se", "3a", 0, 0, 0.6105]], "relaxed_in": "r²SCAN+rVV10", "starting_structure": "a calculated one, made by putting other elements into a structure from the Materials Project or the Crystallography Open Database and relaxing it with the learned potential PET-OMat"}, "ground_state": {"method": "r²SCAN+rVV10", "program": "dft", "energy_above_hull_meV_per_atom": 11, "magnetic_order": "none"}, "notes_on_the_results": {"notes": ["The polarisation would be the change from a reference, a non-polar structure halfway to the reversed crystal, and each one that DFT was given couldn't be relaxed, or changed too far as it relaxed. The search found only far references, which take a large shear, or a shift of over 1.2 Å for some atom or 0.56 Å as a root mean square. A real crystal may well not switch by so long a route."]}, "run_times": {"this_calculation": ["r²SCAN+rVV10 relaxation (4 atoms, 98 k-points, 15 steps): 17 s on 4 vCPUs (AMD EPYC).", "r²SCAN+rVV10 relaxation, 2 runs (4 atoms): 11 s (500 k-points, 6 steps) and 12 s (2,592 k-points, 4 steps) on 16 vCPUs (AMD EPYC).", "Together these used 7.3 vCPU-minutes."]}}